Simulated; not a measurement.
{"formula": "Zr2CO", "space_group": "C2/c", "property": "surface energy and work function", "of": {"face": "(0 1 0)", "termination": "O (out of Zr2CO), with Zr2C (out of Zr2CO) at 1.62 Å and Zr2CO at 3.26 Å beneath it as cut"}, "method": {"name": "r²SCAN on a slab", "program": "dft", "known_error": "In our r²SCAN tests, work functions were 0.2 eV too low on average and up to 0.7 (37 faces of 16 crystals), and five elements' mean surface energies within 21% of measurement; compounds' are untested."}, "notes": ["The surface stress is rough: in our test on one face of a metal, it went from 0.8 to 1.9 N/m with the mesh and the thickness.", "The cut isn't flat, but goes round some atoms.", "The cut breaks 26.0 Zr–O (2.39 to 2.43 Å) and 13.0 Zr–C (2.32 Å) bonds per nm², for the two new faces together.", "The slab is bare and stoichiometric. A learned potential (PET-OMat) chose its cut and starting positions, from which r²SCAN relaxed it. A reconstruction may have been missed, and no other thickness was tried."], "structure": {"cell": {"a": 6.583, "b": 13.122, "c": 5.7, "beta": 124.82}, "sites": [["Zr", "8f", 0.2289, 0.0623, 0.2317], ["Zr", "8f", 0.2393, 0.1876, 0.7297], ["C", "4e", 0, 0.1885, 0.25], ["C", "4e", 0, 0.9364, 0.25], ["O", "4e", 0, 0.4363, 0.25], ["O", "4e", 0, 0.6886, 0.25]], "relaxed_in": "r²SCAN", "starting_structure": "a calculated one from the Alexandria database", "slab": {"atoms": 32, "thickness_A": 13.1, "surface_cell": {"a": 5.7, "b": 5.74, "gamma": 109.8}}}, "values": {"surface_energy_J_per_m2": 2.3, "work_function_eV": 4.28, "tensile_surface_stress_averaged_over_directions_N_per_m": 1.5, "outer_atoms_move_out_from_slab_middle_A": {"O": -0.28}}, "ground_state": {"method": "r²SCAN", "program": "dft", "energy_above_hull_meV_per_atom": 45, "magnetic_order": "none"}, "notes_on_the_results": {"notes": ["The remaining notes are on the crystal's structure and ground state.", "Another structure of this formula, one built by analogy with a form of Zr₆C₃O₂N, in space group R-3m, lies 18 meV per atom below the crystal."]}, "run_times": {"this_property": ["The learned potential PET-OMat, first guess at the structure, which DFT may not use (16 atoms): 9 s on 4 vCPUs (AMD EPYC).", "The learned potential PET-OMat, screening and relaxations of candidate slabs, 3 runs (at most 112 atoms): from 42 s (1 face) to 2.4 min (15 faces) on 16 vCPUs, summing to 3.8 min.", "r²SCAN relaxation in a fixed cell, 3 runs (cell with vacuum): from 33 s (32 atoms, 49 k-points, 5 steps) to 81 s (80 atoms, 16 k-points, 6 steps) on 16 vCPUs (AMD EPYC), summing to 3.2 min.", "r²SCAN single point, 4 runs: from 22 s (16 atoms, 10×10×10 k-mesh) to 92 s (80 atoms, 36 k-points, cell with vacuum) on 16 vCPUs (AMD EPYC), summing to 3.7 min.", "r²SCAN single point, 2 runs (16 atoms): 84 s (1,040 k-points) and 3.0 min (1,008 k-points) on 4 vCPUs.", "Together these used 3.1 vCPU-hours.", "These runs were for 3 cuts of its faces together."]}}